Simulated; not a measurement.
{"formula": "HgAuAsS3", "space_group": "Cc", "property": "Bader charges", "method": {"name": "r²SCAN+rVV10, with Bader's analysis of the density", "program": "our DFT code", "known_error": "In our tests on over 100 crystals, our DFT code's and VASP's mean charges of an element differed by 0.01 e in the median, and by about 0.3 e at most, in perchlorates, where our DFT code's match a calculation with all the electrons."}, "notes": ["Sites are numbered by element in the order of the structure's list, and are given only where an element's atoms differ by 0.05 e or more.", "A Bader charge is not an oxidation state: in a salt it's usually smaller, and in an alloy it also counts how the atoms share the space.", "Our own script averages the atoms' charges, and gives any maximum of the density on a bond between two like atoms of a non-metal or metalloid to those atoms.", "The values leave out spin–orbit coupling.", "The remaining notes are on the crystal's structure and ground state.", "The gap in r²SCAN+rVV10 is typically 20 to 30% too narrow, by our tests."], "structure": {"cell": {"a": 6.616, "b": 11.397, "c": 7.818, "beta": 111.17}, "sites": [["Hg", "4a", 0, 0.1534, 0], ["Au", "4a", 0.0886, 0.4929, 0.5275], ["As", "4a", 0.4763, 0.3457, 0.9453], ["S", "4a", 0.114, 0.3863, 0.7923], ["S", "4a", 0.1183, -0.0011, 0.3483], ["S", "4a", 0.5264, 0.2133, 0.7459]], "relaxed_in": "r²SCAN+rVV10", "starting_structure": "a calculated one from the Alexandria database"}, "values": {"mean_charges_e": {"Hg": 0.56, "Au": 0.18, "As": 0.86, "S": -0.53}, "charges_of_unlike_sites_e": {"S1": -0.49, "S2": -0.54, "S3": -0.56}, "mean_basin_volumes_Å3": {"Hg": 23.8, "Au": 23.3, "As": 19.9, "S": 23.5}}, "ground_state": {"method": "r²SCAN+rVV10", "program": "our DFT code", "energy_above_hull_meV_per_atom": 43, "magnetic_order": "none"}, "run_times": {"this_property": ["Our DFT code, r²SCAN+rVV10 single point with Bader charges (12 atoms, 180 k-points): 25 s on 16 vCPUs (Intel Xeon)."]}}